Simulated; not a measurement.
{"formula": "Sr3RhO6", "space_group": "C2/m", "property": "magnetocrystalline anisotropy and orbital moments", "method": {"name": "r²SCAN with spin–orbit coupling, in the projected form, by second variation", "program": "dft", "known_error": "Our tests hardly cover such a crystal, and so don't give its error. r²SCAN has no unique form for spins that can tilt. On 60 random magnets with small cells, in the DFT code but with older PAW data and coarser k-meshes, the spin–orbit part in its multicollinear form, which we trust less, differed from the projected form's by a median of 21%, and had the other sign for 6. In the projected form, second variation came within 10% of self-consistent runs for 56 of the 58 of those that had both."}, "notes": ["In the calculated order, spins are opposed in half of the Rh–Rh pairs at 5.79 Å and in all at 5.84 Å. The real crystal's pattern can be another.", "With 4d and 5d ions we have set three insulators against measurements, whose sizes are uncertain by a factor of two or three. For SrRu₂O₆ and NaOsO₃ r²SCAN gave the measured easy axis, but a smaller size, by up to about five times, or fifteen with canting left out. For (NH₄)₂ReF₆, with rubidium standing in for its ammonium, it gave about twice the size that a powder's susceptibility suggests, and the other sign.", "The anisotropy is for 0 K, and includes the dipolar energy. We haven't tested the orbital moments against measurements.", "An element's sites are numbered as they come in the structure.", "The remaining notes are on the crystal's structure and ground state.", "r²SCAN can choose the wrong magnetic order, or give one to a crystal that really has none."], "caution": "The crystal's structure or ground state is in some doubt; see the notes after the results.", "structure": {"cell": {"a": 9.997, "b": 5.842, "c": 5.994, "beta": 123.18}, "sites": [["Sr", "2a", 0, 0, 0], ["Sr", "4i", 0.2421, 0, 0.7216], ["Rh", "2d", 0, 0.5, 0.5], ["O", "4i", 0.2867, 0, 0.1835], ["O", "8j", 0.0617, 0.2689, 0.344]], "relaxed_in": "r²SCAN", "starting_structure": "a calculated one from the Alexandria database"}, "values": {"anisotropy_constant_MJ_per_m3": 0.15, "anisotropy_energy_meV_per_magnetic_atom": 0.13, "easy_axis": "[0.09 1 −0.19]", "hard_axis": "[0.11 0.24 1]", "direction_is_clear_of_the_known_error": null, "orbital_moments_μB": {"spins along [0.09 1 −0.19]": {"Rh": 0.009, "O1": 0.011, "O2": 0.004}, "spins along [1 −0.24 0.73]": {"Rh": 0.011, "O1": -0.001, "O2": 0.008}}}, "ground_state": {"method": "r²SCAN", "program": "dft", "energy_above_hull_meV_per_atom": 36, "magnetic_order": "antiferromagnetic"}, "notes_on_the_results": {"notes": ["These values may be far off, even in sign, since it is an insulator whose Rh has a d orbital of the minority spin that is 54% full.", "Spin–orbit coupling is added to the collinear state by second variation. In r²SCAN the spin moments within atomic spheres are Rh ±1.30, O1 ±0.20, O2 ±0.15 μB. Without spin–orbit coupling, and on a rough k-mesh, the gap is about 0.5 eV.", "The easiest direction comes out as [0.09 1 −0.19]. Spins along [1 −0.24 0.73] cost 0.133 meV per magnetic atom more, and along [0.11 0.24 1], the hardest, 0.262. The barrier between the first two is K = 0.145 MJ/m³, to within about 0.002 from the k-points and their smearing. In our tests on insulators semilocal functionals have missed by as much as this K, so which direction is easiest is in some doubt. The order has less symmetry than the crystal, and this is for the domain whose spins are reversed by the shortest step along [110] and kept by that along [1 −1 0].", "In meV per magnetic atom, the energy along [1 −0.24 0.73] less that along [0.09 1 −0.19] is made of +0.144 from spin–orbit coupling in second variation and −0.011 from the dipolar fields between the atoms (without a sample's shape). Half the change in each element's spin–orbit energy is Sr +0.004, Rh +0.071, O +0.050. That splits what two elements cause together equally between them, and would add up to the first part if second order were exact.", "Orbital moments are means over a site's atoms, projected on orthogonalised (Löwdin) atomic orbitals, in second variation, and positive where parallel to the atom's spin.", "The dipolar part is summed over the spin density of the run without spin–orbit coupling. It leaves out each atom's field on itself, taking an atom to be all the points that lie nearest to it. With touching spheres as the atoms, it would be −0.010 meV per magnetic atom, in place of −0.011.", "In its projected form, r²SCAN sees the spin density only along the direction that is being tested, so a tilt of the spins away from that direction has no exchange field.", "The finest k-mesh has 480 points, with a smearing of 0.05 eV. The directions are compared by their free energies at that smearing. The PAW data and the cutoff, of 594 eV, are the defaults of the DFT code.", "The remaining notes are on the crystal's structure and ground state.", "Without a U, the gap in r²SCAN of a compound with moments on an open d shell can be several times too narrow.", "The ground state leaves out spin–orbit coupling, which is strong on Rh, and can change or remove the moments, and with them the order and any gap."]}, "run_times": {"this_property": ["r²SCAN single point (20 atoms, 60 k-points, spin-polarised): 38 s on 4 vCPUs (Intel Xeon).", "NumPy and SciPy, dipolar sum over the spin density: 13 s on 4 vCPUs (Intel Xeon).", "r²SCAN single point with force-theorem magnetic anisotropy, continued from the converged state (20 atoms, 60 k-points, 480-point k-mesh for the non-self-consistent bands, spin-polarised): 22 min on 4 vCPUs (Intel Xeon).", "Together these used 90 vCPU-minutes."]}}